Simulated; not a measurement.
{"formula": "NaLiPdSe2", "space_group": "Cmc2_1", "property": "electric field gradients and quadrupole couplings", "method": {"name": "r²SCAN", "program": "dft", "known_error": "In our tests on 74 crystals, 83 quadrupole couplings of various elements lay typically 10% from the measured ones, and within 25% four times in five, though small ones can be far off."}, "notes": ["The gradients are for atoms at rest. Vzz is the tensor's principal value of largest size. A coupling is the size of eQVzz/h, for the isotope's tabulated quadrupole moment Q (Stone, IAEA, INDC(NDS)-0833, 2021). A site's number counts its element's sites in the structure's order."], "structure": {"cell": {"a": 3.705, "b": 10.643, "c": 10.321}, "sites": [["Na", "4a", 0, 0.1745, 0], ["Li", "4a", 0, 0.433, 0.2254], ["Pd", "4a", 0, 0.1418, 0.3357], ["Se", "4a", 0, 0.2545, 0.7151], ["Se", "4a", 0, 0.4584, 0.9576]], "relaxed_in": "r²SCAN", "starting_structure": "a calculated one, made by putting other elements into a structure from the Materials Project or the Crystallography Open Database and relaxing it with the learned potential PET-OMat"}, "values": {"sites": {"Na": {"Vzz_1e21_V_per_m2": -0.095, "asymmetry": 0.04, "Vzz_axis": "at 38° to its shortest bond (to Se)", "isotope": "23Na", "quadrupole_coupling_size_MHz": 0.238, "highest_NQR_line_MHz": 0.119}, "Li": {"Vzz_1e21_V_per_m2": -0.086, "asymmetry": 0.12, "isotope": "7Li", "quadrupole_coupling_size_MHz": 0.083, "highest_NQR_line_MHz": 0.042}, "Pd": {"Vzz_1e21_V_per_m2": null}, "Se1": {"Vzz_1e21_V_per_m2": -19.0, "asymmetry": 0.02}, "Se2": {"Vzz_1e21_V_per_m2": -19.7, "asymmetry": 0.11}}}, "ground_state": {"method": "r²SCAN", "program": "dft", "energy_above_hull_meV_per_atom": 29, "magnetic_order": "none"}, "notes_on_the_results": {"notes": ["In 10²¹ V/m², Vzz comes out as −3.94 (asymmetry 0.49) at Pd. That isn't given as a value, since it's what is left of large parts that cancel, on which our codes have disagreed.", "Among the atoms of Na, Vzz lies along 2 different directions.", "The remaining notes are on the crystal's structure and ground state.", "At its size, the gap in r²SCAN is typically 20 to 40% too narrow, by our tests, and can be under half the real one."]}, "run_times": {"this_property": ["r²SCAN single point with electric field gradients (10 atoms, 180 k-points): 9 s on 4 vCPUs (AMD EPYC)."]}}